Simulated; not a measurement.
{"material": "amorphous Hf₆₅Ba₃₅ oxynitride with 31% N", "nominal_atomic_percent": {"Ba": 14.41, "Hf": 26.76, "N": 18.24, "O": 40.59}, "how_its_cells_were_made": "The learned potential PET-MAD-S 1.6 cooled 6 melts of about 99 atoms (starting temperature 4500 K) at 98 to 99 K/ps, with its pressure corrected to DFT's, to 45% of their starting temperature, and then to 300 K in a few ps. VASP, in r²SCAN+rVV10 without spin, then relaxed each glass's atoms and volume at 0 K. Springs kept the hot anions from pairing. So fast a quench leaves more disorder than a real glass has, and the composition may really crystallise or unmix.", "cell": "Number 1 of 6. One cell's values scatter about the glass's.", "atoms_in_the_cell": {"Ba": 14, "Hf": 27, "N": 18, "O": 41}, "structure": {"method": "A learned potential's quench, last relaxed in r²SCAN+rVV10 by our DFT code.", "cubic_cell_side_angstrom": 11.826, "positions_angstrom": {"Ba": [[1.68, 2.38, 7.86], [0.1, 9.64, 8.38], [5.95, 7.76, 4.87], [8.23, 5.1, 7.94], [7.07, 2.72, 0.24], [2.63, 4.23, 0.01], [0.35, 0.62, 4.31], [7.34, 2.63, 4.48], [11.3, 2.04, 11.07], [7.04, 8.44, 8.7], [1.45, 11.42, 1.07], [6.03, 11.14, 0.58], [4.7, 11.64, 4.89], [9.54, 5.68, 2.89]], "Hf": [[7.44, 7.87, 0.98], [11.54, 9.07, 3.18], [2.44, 7.46, 9.98], [3.72, 10.01, 7.95], [3.75, 8.65, 1.84], [9.18, 11.13, 9.82], [5.86, 5.85, 10.66], [9.75, 7.12, 10.57], [9.97, 9.97, 0.76], [2.54, 6.14, 3.37], [1.26, 6.07, 6.32], [7.76, 10.5, 6.24], [11.82, 5.4, 9.19], [5.22, 3.06, 8.61], [9.67, 1.12, 6.97], [4.17, 6.19, 7.43], [2.41, 9.11, 5.32], [10.14, 7.47, 6.16], [3.7, 1.1, 10.64], [3.35, 2.11, 2.63], [6.12, 0.07, 8.66], [5.62, 5.18, 2.53], [0.81, 7.26, 0.78], [10.66, 3.79, 5.85], [3.95, 3.96, 5.09], [0.79, 3.84, 3.14], [8.47, 11.21, 3.34]], "N": [[6.41, 4.33, 9.61], [2.59, 10.72, 6.47], [3.43, 4.37, 2.82], [0.05, 4.68, 7.22], [9.03, 2.98, 6.71], [0.8, 5.47, 1.84], [0.4, 6.99, 10.58], [10.39, 10.7, 2.69], [5.85, 10.34, 7.22], [9.74, 11.75, 11.59], [4.11, 4.09, 7.16], [11.82, 9.09, 1.09], [7.6, 6.95, 10.87], [4.19, 11.51, 9.29], [3.14, 6.01, 5.4], [2.35, 9.21, 9.28], [8.67, 8.77, 6.56], [8.99, 0.15, 5.24]], "O": [[10.62, 0.37, 8.75], [7.19, 10.79, 10.1], [1.8, 7.98, 2.75], [1.37, 2.42, 1.82], [7.04, 10.19, 4.35], [5.28, 4.96, 0.48], [10.78, 3.37, 3.79], [2.06, 2.96, 4.59], [3.66, 8.18, 6.81], [5.84, 1.55, 10.17], [0.47, 7.91, 6.25], [7.11, 6.72, 2.51], [10.04, 5.16, 10.18], [9.59, 7.59, 0.73], [9.75, 9.25, 10.24], [3.63, 10.4, 1.04], [1.74, 0.98, 10.77], [4.74, 2.26, 4.14], [3.85, 9.31, 3.92], [8.05, 9.73, 1.52], [6.05, 6.57, 7.2], [10.24, 7.08, 8.34], [10.33, 7.85, 4.13], [5.57, 8.51, 0.88], [0.82, 3.83, 9.93], [2.77, 7.5, 0.26], [0.85, 10.02, 4.41], [0.69, 5.46, 4.5], [5.95, 1.66, 7.38], [11.44, 1.89, 6.33], [4.18, 1.7, 0.8], [9.55, 5.64, 5.61], [4.38, 6.71, 9.56], [5.7, 4.84, 4.53], [2.01, 6.25, 8.31], [3.54, 2.82, 9.69], [7.24, 4.02, 2.33], [8.2, 11.75, 7.92], [7.46, 0.78, 2.46], [2.74, 0.4, 3.25], [4.38, 6.89, 2.8]]}}, "density": {"method": "The volume that VASP's r²SCAN+rVV10 gave after the learned potential's quench.", "known_error": "It was 4% from the measured density (root mean square) in 45 oxide glasses and dense films.", "g_per_cm3": 7.68}, "thermal_conductivity": {"method": "Calculated by the harmonic theory of Allen and Feldman, in r²SCAN+rVV10 without spin, by our plane-wave PAW DFT code. That relaxed the cell's atoms again at its volume, to 0.003 eV/Å, and found its force constants by perturbation theory, at 500 eV and Γ. They were interpolated to 4×4×4 wavevectors, with the long-ranged forces of the Born charges. A mode's diffusivity sums its couplings to the others by the heat flux, and we gave that sum's delta function a Gaussian's standard deviation of 0.89 meV, which is four spacings of the lower half of the modes. The modes have Bose–Einstein statistics, and the structure is frozen at every temperature. Anharmonicity, the long free paths of sound waves, any electrons' heat and a film's interfaces are left out.", "known_error": "It usually reads low, and it failed its check on films. For about 55 bulk oxide glasses at room temperature, it gave a median 0.8 of the measured value, and 0.65 to 1.1 for eight in ten. About a quarter of those were measured as diffusivities, which we multiplied by our own heat capacities. For 19 oxide and nitride films the median was 0.8 too, but that range was 0.5 to 1.6, and it predicted the changes between one laboratory's films no better than assuming none. In–Zn and In–Ga–Zn oxides read 0.45 to 0.75, and no oxide of Hf or Zr could be checked. Other temperatures are nearly unchecked, and the cold values can be much lower still, as Si₃N₄'s was at 100 K.", "at_300_k_w_per_m_k": 0.58, "along_x_y_and_z_at_300_k_w_per_m_k": [0.551, 0.561, 0.629], "by_temperature_w_per_m_k": {"100 K": 0.352, "150 K": 0.439, "200 K": 0.503, "250 K": 0.548, "300 K": 0.58, "400 K": 0.621, "500 K": 0.643, "600 K": 0.656}}, "dielectric_response": {"method": "Perturbation theory in r²SCAN+rVV10 by our DFT code, on a shifted 2×2×2 mesh, with the ions' part from the harmonic modes at Γ. One soft mode can dominate that part in a cell.", "known_error": "These weren't themselves checked against measurements. In 356 oxide cells both constants were a median 2% above those of a method in VASP, whose static constant erred by about 25% against measured oxides. That one was 1.6 to 1.8 times too high for five of nine films with much La or Zr, and only 0.4 to 0.6 of the four highest measured constants, those of Nb₂O₅, SrTa₂O₆, LaLuO₃ and a bismuth borate.", "electronic_dielectric_constant": 4.48, "static_dielectric_constant": 20.0, "mean_born_charges_e": {"Ba": 2.76, "Hf": 4.33, "N": -3.01, "O": -2.47}}, "run_times": ["r²SCAN+rVV10 relaxation, perturbation theory with a field and Allen–Feldman sums in our DFT code (100 atoms): 1,047 s on 16 vCPUs (AMD EPYC)."]}